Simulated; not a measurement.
{"formula": "La4Si2O7Se3", "space_group": "I4_1/amd", "property": "electric field gradients and quadrupole couplings", "method": {"name": "r²SCAN", "program": "dft", "known_error": "In our tests on 74 crystals, 83 quadrupole couplings of various elements lay typically 10% from the measured ones, and within 25% four times in five, though small ones can be far off."}, "notes": ["The gradients are for atoms at rest. Vzz is the tensor's principal value of largest size. A coupling is the size of eQVzz/h, for the isotope's tabulated quadrupole moment Q (Stone, IAEA, INDC(NDS)-0833, 2021). A site's number counts its element's sites in the structure's order.", "The remaining notes are on the crystal's structure and ground state.", "The gap in r²SCAN is typically 20 to 30% too narrow, by our tests."], "caution": "Some of these results are doubtful; see the notes after them.", "structure": {"origin_choice": 2, "cell": {"a": 12.307, "c": 14.75}, "sites": [["La", "16g", 0.1719, 0.4219, 0.875], ["La", "16h", 0, 0.0094, 0.3343], ["Si", "16h", 0, 0.1266, 0.0944], ["O", "8e", 0, 0.25, 0.1376], ["O", "16h", 0, 0.0274, 0.1698], ["O", "32i", 0.1155, 0.1098, 0.0421], ["Se", "4a", 0, 0.75, 0.125], ["Se", "4b", 0, 0.25, 0.375], ["Se", "16f", 0.3529, 0, 0]], "relaxed_in": "r²SCAN", "starting_structure": "a calculated one from the Materials Project"}, "values": {"sites": {"La1": {"Vzz_1e21_V_per_m2": 4.89, "asymmetry": 0.91, "Vzz_axis": "at right angles to c", "isotope": "139La", "quadrupole_coupling_size_MHz": 24.3, "highest_NQR_line_MHz": 4.75}, "La2": {"Vzz_1e21_V_per_m2": -10.9, "asymmetry": 0.05, "Vzz_axis": "at 29° to its shortest bond (to O)", "isotope": "139La", "quadrupole_coupling_size_MHz": 54.4, "highest_NQR_line_MHz": 11.7}, "Si": {"Vzz_1e21_V_per_m2": -2.73, "asymmetry": 0.9}, "O1": {"Vzz_1e21_V_per_m2": 8.25, "asymmetry": 0.12, "isotope": "17O", "quadrupole_coupling_size_MHz": 5.11, "highest_NQR_line_MHz": 1.53}, "O2": {"Vzz_1e21_V_per_m2": 4.27, "asymmetry": 0.36, "isotope": "17O", "quadrupole_coupling_size_MHz": 2.64, "highest_NQR_line_MHz": 0.774}, "O3": {"Vzz_1e21_V_per_m2": 4.34, "asymmetry": 0.28, "isotope": "17O", "quadrupole_coupling_size_MHz": 2.68, "highest_NQR_line_MHz": 0.793}, "Se1": {"Vzz_1e21_V_per_m2": -9.11, "asymmetry": 0.0}, "Se2": {"Vzz_1e21_V_per_m2": -6.09, "asymmetry": 0.0}, "Se3": {"Vzz_1e21_V_per_m2": 7.62, "asymmetry": 0.24}}}, "ground_state": {"method": "r²SCAN", "program": "dft", "energy_above_hull_meV_per_atom": 0, "magnetic_order": "none"}, "notes_on_the_results": {"notes": ["Where the asymmetry is near 1, Vzz's sign and axis say little."]}, "run_times": {"this_property": ["r²SCAN single point with electric field gradients (64 atoms, 45 k-points): 38 s on 16 vCPUs (AMD EPYC)."]}}